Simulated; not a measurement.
{"formula": "BaGeAs2", "space_group": "I-42d", "property": "lattice thermal conductivity", "of": {"temperature_K": 300}, "method": {"name": "the phonons' Boltzmann equation with three-phonon, four-phonon and isotope scattering, and wave-like tunnelling between branches, on forces from r²SCAN+rVV10", "program": "The DFT code, phono3py 4.13 and FourPhonon 1.3, with our own scripts for the force constants", "known_error": "In our test of r²SCAN near 300 K on 7 crystals with such strongly damped phonons, it was typically a factor of 1.4 from the measured value, and mostly too low."}, "notes": ["The crystal is taken as perfectly ordered, and any mixing of its elements on one kind of site, as in a solid solution, would usually lower the conductivity, and greatly if their masses differ widely.", "The conductivity is a mean over directions, for the perfect lattice as it is at 0 K, whether or not that survives to this temperature.", "The force constants were fitted to the forces in 140 randomly displaced supercells, with Born charges found by perturbation theory with r²SCAN.", "The strongest bonds set the cubic forces' share, which says little of a loosely held atom.", "The carriers' medians are weighted by the heat that each mode carries, and that of the free path needn't be the product of the other two. These medians follow whichever modes still carry the heat, so more scattering can raise them.", "Branches are counted from the lowest at each wavevector.", "The phonons' mesh has 1,458 wavevectors, and a listed mode's share of the heat is that of all its equivalent wavevectors together. The modes nearest Γ also stand for the longer waves that the mesh misses, so their shares, and those of the lowest frequencies, depend on the mesh.", "Tunnelling between branches is in the conductivity, and is left out of the shares of the heat and of the medians.", "Wavevectors q are in the reciprocal axes of the conventional cell."], "caution": "Some of these results are doubtful; see the notes after them.", "values": {"conductivity_W_per_m_K": 0.82, "conductivity_by_axis_W_per_m_K": {"a": 0.94, "b": 0.94, "c": 0.57}, "isotopically_pure_conductivity_W_per_m_K": 0.82, "conductivity_in_100_nm_grains_W_per_m_K": 0.69, "conductivity_by_axis_within_one_100_nm_grain_W_per_m_K": {"a": 0.8, "b": 0.8, "c": 0.47}, "frequency_below_which_heat_is_carried_in_100_nm_grains_cm-1": {"50%": 44, "90%": 133}, "percent_of_heat_by_the_lowest_three_branches_in_100_nm_grains": 57, "lattice_thermal_diffusivity_mm2_per_s": 0.58, "isochoric_heat_capacity_MJ_per_m3_K": 1.42, "heat_carriers": {"median_free_path_nm": 6.9, "median_speed_km_per_s": 1.7, "median_lifetime_ps": 4.1, "percent_of_heat_capacity_that_carries_half_the_heat": 1.3}, "frequency_below_which_heat_is_carried_cm-1": {"50%": 36, "90%": 123}, "percent_of_heat_by_frequency_cm-1": {"0 to 20": 17, "20 to 40": 37, "40 to 60": 12, "60 to 80": 10, "80 to 100": 8, "100 to 120": 6, "120 to 140": 4, "140 to 160": 2, "over 160": 5}, "percent_of_heat_by_branch": {"1": 16, "2": 19, "3": 29, "4": 1, "5": 2, "6": 2, "7 to 24": 30}, "modes_that_carry_the_most_heat": [{"branch": 3, "at": "q = (1/9, 0, 0)", "equivalent_wavevectors": 4, "frequency_cm-1": 21, "speed_km_per_s": 4.2, "lifetime_ps": 33, "percent_of_heat": 8.2}, {"branch": 3, "at": "q = (1/9, 0, 1/9)", "equivalent_wavevectors": 8, "frequency_cm-1": 25, "speed_km_per_s": 3.8, "lifetime_ps": 14, "percent_of_heat": 4.5}, {"branch": 3, "at": "q = (0, 0, 1/9)", "equivalent_wavevectors": 2, "frequency_cm-1": 14, "speed_km_per_s": 3.0, "lifetime_ps": 45, "percent_of_heat": 2.6}, {"branch": 3, "at": "q = (1/9, 1/9, 1/9)", "equivalent_wavevectors": 8, "frequency_cm-1": 33, "speed_km_per_s": 3.8, "lifetime_ps": 8.5, "percent_of_heat": 2.6}, {"branch": 1, "at": "q = (1/9, 0, 1/9)", "equivalent_wavevectors": 8, "frequency_cm-1": 13, "speed_km_per_s": 1.9, "lifetime_ps": 25, "percent_of_heat": 2.1}, {"branch": 3, "at": "q = (1/9, 1/9, 0)", "equivalent_wavevectors": 4, "frequency_cm-1": 29, "speed_km_per_s": 4.0, "lifetime_ps": 9.9, "percent_of_heat": 1.9}, {"branch": 2, "at": "q = (1/9, 0, 1/9)", "equivalent_wavevectors": 8, "frequency_cm-1": 14, "speed_km_per_s": 2.1, "lifetime_ps": 18, "percent_of_heat": 1.8}, {"branch": 1, "at": "q = (1/9, 0, 0)", "equivalent_wavevectors": 4, "frequency_cm-1": 9, "speed_km_per_s": 1.7, "lifetime_ps": 33, "percent_of_heat": 1.4}], "heat_capacity_weighted_anharmonic_linewidth_percent_of_frequency": 4.0, "cubic_forces_at_classical_thermal_displacements_percent_of_harmonic": 20, "four_phonon_percent_of_heat_carrying_phonons_scattering": 13, "tunnelling_percent_of_conductivity": 16}, "structure": {"cell": {"a": 7.458, "c": 8.034}, "sites": [["Ba", "4a", 0, 0, 0], ["Ge", "4b", 0, 0, 0.5], ["As", "8d", 0.3405, 0.25, 0.125]], "relaxed_in": "r²SCAN+rVV10", "starting_structure": "a calculated one from the Alexandria database"}, "ground_state": {"method": "r²SCAN+rVV10", "program": "dft", "energy_above_hull_meV_per_atom": 43, "magnetic_order": "none"}, "notes_on_the_results": {"notes": ["The conductivity would be 14% higher without four-phonon scattering, and 1% lower in the relaxation-time approximation.", "Our own correction for the longest sound waves, which phono3py's mesh samples poorly, gives 10% of the conductivity.", "The grains' walls are taken to scatter every phonon. The conductivity in grains includes 0.13 W/(m K) of tunnelling, which was calculated again with the walls' scattering added to the modes' widths. The values by axis within one grain include tunnelling.", "Tunnelling isn't calculated again for the mean values without four-phonon scattering and with one isotope of each element, but is held at 0.13 W/(m K).", "By the fitted force constants, the lowest optical mode at Γ is 62 cm⁻¹, with 67% of its kinetic energy on As and 29% on Ba; and the lowest mode of the waves that double the cell, at the zone-boundary point q = (0, 0, 1), is 14 cm⁻¹, with 62% of its kinetic energy on As and 32% on Ba. Under 40 cm⁻¹ the fit can be off by tens of cm⁻¹, and can hide a weak instability. A mode can be low because its atoms are heavy, so these shares needn't show which atom is held most loosely.", "At 300 K its phonons are strongly damped. Heat then also shifts their frequencies, which is left out, and can change the value by a third or more.", "A separate calculation of its harmonic spectrum, by frozen waves, found no imaginary mode at its own wavevectors.", "The remaining notes are on the crystal's structure and ground state.", "In r²SCAN+rVV10, a gap as narrow as this crystal's is often half the real one, or less."]}, "run_times": {"this_property": ["Drawing of randomly displaced supercells: 1 s on 4 vCPUs (AMD EPYC).", "r²SCAN+rVV10 single point, 144 runs: from 11 s (32 atoms, 16 k-points) to 2.1 min (40 atoms, 72 k-points) on 16 vCPUs, summing to 60 min.", "r²SCAN DFPT permittivity and Born charges with their ground state (8 atoms, 192 k-points, 8×8×8 k-mesh for the density and further k-points of its own for the field's response): 2.6 min on 16 vCPUs (Intel Xeon).", "phono3py and FourPhonon, phonon Boltzmann transport with three-phonon scattering and randomly sampled four-phonon processes, after a fit of force constants to given forces (8 atoms, 1,458 three-phonon q-points): 4.2 min on 16 vCPUs (AMD EPYC).", "Together these used 18 vCPU-hours."]}}